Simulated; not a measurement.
{"subject": "Segregation of Mg to the coincidence interface of Ru(0001) with O-terminated α-quartz SiO2(0001)", "series": ["Guests at the coincidence interface of Ru(0001) with O-terminated α-quartz SiO2(0001), in which the guest changes", "Mg at the interfaces of Ru (hcp), in which the other material or the faces that meet changes"], "method": "Plane-wave PAW r²SCAN, at a cutoff of 540 eV, with no spin–orbit coupling, zero-point energy or entropy. The periodic cell has 159 sites and one guest for every 0.82 nm² of the interface, 9.8 Å from its images. Its size is fixed, and its second interface, whose atoms are held, is 14.3 Å away across the Ru. The learned potential PET-MAD proposed forms at the interface from 41 starts. r²SCAN relaxed 9 of those forms, mostly the likeliest to be lowest. The perfect crystal, in a cell of 96 sites, was searched likewise. The starts had the guest both on sites and in holes, and an atom that it replaces goes to the perfect crystal. One of the forms at the interface came instead from our search for this guest's hops. A guest beside a vacancy wasn't tried, and a large one may lie lower there. Nor was it tried on the sites of the SiO2 or inside that, where it may lie lower. Relaxations ran to 0.015 eV/Å, looser than the program's default, on 6 k-points with a Gaussian smearing of 0.25 eV. Each energy is a single point on 31 k-points, at a smearing of 0.15 eV, with a search for lower electronic states, extrapolated to no smearing. In those the program solves a few k-points and interpolates to the rest, which isn't its default, and the search's trials take a coarser mesh. The other cells' meshes are about as dense. The other methods are such single points on r²SCAN's lowest structures, scaled to their own volume of Ru: PBEsol (510 eV, lengths × 0.9954) and RPBE (510 eV, lengths × 1.0116). Neighbours are an element's atoms up to 1.25 times as far as its nearest. A segregation energy is a form's energy less that of the guest's lowest form in the perfect crystal, so a negative one means that the interface binds it. Whether the guest would dissolve or precipitate isn't tested.", "known_errors": "In our tests on 6 cases at interfaces, twice the area moved the lowest segregation energy by 0.04 eV on average (8% of the mean size, and at most 0.11 eV), and the change in the work of separation by 0.07 eV on average (8% of the mean size, and at most 0.18 eV). Harder searches on other potentials found a form over 0.05 eV lower, in the bulk or at the interface, in none of 20 random cases, and on the faces in 4 of 20. None of those tests had a compound wire or SiO2. ", "lab_check": "Too few measurements could be compared to pass or fail our segregation energies at interfaces. Against the only one, a loosely measured enthalpy at Al's interface with Al₂O₃, r²SCAN bound the guest too weakly, by 57% of the measured size.", "clean_interface": {"method": "r²SCAN", "surface_cells_of_wire_and_partner": [13, 4], "angle_between_their_shortest_lattice_vectors_deg": 13.9, "wire_strain_percent": 0, "partner_principal_strains_percent": [-0.9, -0.9], "wire_thickness_A": 14.3, "partner_thickness_A": 11.2, "wire_atoms_in_a_full_layer": 13, "wire_atoms_added_at_the_interface": 0, "wires_outer_layers": [{"atoms": 13, "spacing_from_the_partners_first_layer_A": 1.63}], "pairs_across_the_interface": {"Ru-O": {"shortest_A": 1.97, "within_2.54_A": {"pairs_per_nm2": 19.4, "mean_A": 2.16}}, "Ru-Si": {"shortest_A": 2.73, "within_3.08_A": {"pairs_per_nm2": 4.9, "mean_A": 2.97}}}, "work_of_parting_one_layer_within_the_wire_J_m2": 5.56, "bonds_that_the_partners_bare_face_formed_A": {"O-O": [1.61, 1.61, 1.61, 1.61]}, "found_by": "learned potentials' searches over translations and the number of the wire's atoms, with the lowest forms relaxed in r²SCAN. The orientation and termination were chosen, and the interface was kept sharp."}, "doubts": ["Some of these results are doubtful; see the notes after them."], "in_the_perfect_crystal": [{"form": "in place of Ru", "r²SCAN": {"site_without_the_guest": {"neighbours": "12 Ru at a mean 2.67 Å", "Voronoi_volume_A3": 13.5}, "guest_to_neighbours_A": {"Ru": [2.69, 2.69, 2.69, 2.69, 2.69, 2.69, 2.74, 2.74, 2.74, 2.74, 2.74, 2.74]}, "guest_Voronoi_volume_A3": 14.1, "largest_move_of_the_host_A": 0.05, "guest_Bader_charge_e": 1.6}}], "at_the_interface": [{"form": "interstitial, 2.1 Å from the plane, towards the SiO2", "such_places_per_nm2": 1.21, "note": "The boundary slid or rebuilt around the guest, so this energy belongs to the cell's coverage and not to a lone atom.", "r²SCAN": {"nearest_site_of_the_clean_cell_A": 1.28, "guest_to_neighbours_A": {"O": [1.93, 1.97, 2.0, 2.22, 2.35]}, "guest_Voronoi_volume_A3": 10.5, "largest_move_of_the_host_A": 1.51, "guest_Bader_charge_e": 1.77, "segregation_energy_eV": -4.85}}, {"form": "off its site, 0.9 Å from the plane, towards the SiO2, with one Ru site (the roomiest) left empty 1.8 Å away", "such_places_per_nm2": 1.21, "r²SCAN": {"site_without_the_guest": {"neighbours": "9 Ru at a mean 2.65 Å and 3 O at a mean 2.99 Å", "Voronoi_volume_A3": 15.0}, "guest_off_that_site_A": 1.82, "guest_to_neighbours_A": {"O": [1.93, 1.97, 2.05, 2.09]}, "guest_Voronoi_volume_A3": 13.9, "largest_move_of_the_host_A": 0.59, "guest_Bader_charge_e": 1.74, "segregation_energy_eV": -3.69}}, {"form": "off its site, 1.0 Å from the plane, towards the SiO2, with one Ru site left empty 1.9 Å away", "such_places_per_nm2": 1.21, "r²SCAN": {"site_without_the_guest": {"neighbours": "1 O at a mean 2.13 Å and 9 Ru at a mean 2.66 Å", "Voronoi_volume_A3": 13.9}, "guest_off_that_site_A": 1.94, "guest_to_neighbours_A": {"O": [1.93, 2.0, 2.03, 2.14]}, "guest_Voronoi_volume_A3": 13.0, "largest_move_of_the_host_A": 0.59, "guest_Bader_charge_e": 1.75, "segregation_energy_eV": -3.29}}, {"form": "off its site, 1.1 Å from the plane, towards the SiO2, with one Ru site left empty 2.1 Å away", "such_places_per_nm2": 1.21, "r²SCAN": {"site_without_the_guest": {"neighbours": "1 O at a mean 2.19 Å and 9 Ru at a mean 2.63 Å", "Voronoi_volume_A3": 13.3}, "guest_off_that_site_A": 2.14, "guest_to_neighbours_A": {"O": [1.89, 1.97, 2.04, 2.05], "Si": [2.59, 3.21]}, "guest_Voronoi_volume_A3": 12.9, "largest_move_of_the_host_A": 0.73, "guest_Bader_charge_e": 1.74, "segregation_energy_eV": -3.19}}, {"form": "in place of Ru, 0.7 Å from the plane, towards the SiO2", "such_places_per_nm2": 1.21, "r²SCAN": {"site_without_the_guest": {"neighbours": "2 O at a mean 2.36 Å and 9 Ru at a mean 2.67 Å", "Voronoi_volume_A3": 13.7}, "guest_off_that_site_A": 1.48, "guest_to_neighbours_A": {"O": [1.92, 1.98, 2.16]}, "guest_Voronoi_volume_A3": 14.7, "largest_move_of_the_host_A": 0.91, "guest_Bader_charge_e": 1.71, "segregation_energy_eV": -3.07}}, {"form": "in place of Ru, 0.7 Å from the plane, towards the SiO2", "such_places_per_nm2": 1.21, "r²SCAN": {"site_without_the_guest": {"neighbours": "2 O at a mean 2.22 Å and 9 Ru at a mean 2.73 Å", "Voronoi_volume_A3": 13.4}, "guest_off_that_site_A": 1.48, "guest_to_neighbours_A": {"O": [1.92, 2.0, 2.14]}, "guest_Voronoi_volume_A3": 14.5, "largest_move_of_the_host_A": 0.34, "guest_Bader_charge_e": 1.72, "segregation_energy_eV": -2.94}}, {"form": "off its site, 1.3 Å from the plane, towards the SiO2, with one Ru site left empty 2.5 Å away", "such_places_per_nm2": 1.21, "r²SCAN": {"site_without_the_guest": {"neighbours": "1 O at a mean 2.09 Å and 9 Ru at a mean 2.62 Å", "Voronoi_volume_A3": 13.1}, "guest_off_that_site_A": 2.48, "guest_to_neighbours_A": {"O": [1.87, 1.94, 2.02, 2.06], "Si": [2.55, 3.08, 3.17]}, "guest_Voronoi_volume_A3": 12.4, "largest_move_of_the_host_A": 0.99, "guest_Bader_charge_e": 1.74, "segregation_energy_eV": -2.7}}, {"form": "in place of Ru, 0.3 Å from the plane, towards the SiO2 (the tightest site)", "such_places_per_nm2": 1.21, "r²SCAN": {"site_without_the_guest": {"neighbours": "1 O at a mean 1.97 Å and 9 Ru at a mean 2.64 Å", "Voronoi_volume_A3": 12.4}, "guest_off_that_site_A": 1.17, "guest_to_neighbours_A": {"O": [1.88, 2.02, 2.13], "Si": [2.58]}, "guest_Voronoi_volume_A3": 14.0, "largest_move_of_the_host_A": 1.05, "guest_Bader_charge_e": 1.69, "segregation_energy_eV": -2.03}}], "lowest_form": {"segregation_energy_eV": {"r²SCAN": -3.69, "PBEsol": -3.35, "RPBE": -3.13}, "agreement": "The methods agree on the sign. In r²SCAN, PBEsol and RPBE the interface binds the guest. They span 0.56 eV, or 15% of the largest."}, "cohesion": {"method": "The cell is parted between its two materials by 13 Å of vacuum, with a dipole correction, and relaxed. The change in the work of separation is the guest's energy on the faces less that in its lowest form at the interface (Rice and Wang's measure), so a positive one strengthens it and a negative one embrittles it. This is ideal brittle parting, with no plasticity, and it matters only as far as the guest gathers there. r²SCAN relaxed 3 of the potential's forms on the faces. The two materials stay joined at the cell's second interface.", "lab_check": "This sort missed its lab check, of the sign of a guest's effect on adhesion. With the guest in the lowest form that counted on either face, r²SCAN (in some cases r²SCAN+rVV10) had the right sign in 12 of 13 cases where it lowers a measured adhesion, and in 6 of 11 where it raises one (3 of 11 before we found values on oxides' faces unsound, and stopped counting them). With the guest kept on the wire's face those were 9 of 13 and 9 of 11. Most of the measurements are loose, and a bare face can be far more reactive than a real one.", "doubts": ["The bare oxygen-rich face is far more reactive than a real one, and the lowest way of pairing its oxygens wasn't searched for.", "Some of these results are doubtful; see the notes after them."], "with_the_guest_on_the_face_of_the_wire": {"form": "in place of Ru, 0.5 Å beyond the outermost plane of the face of Ru", "r²SCAN": {"site_without_the_guest": {"neighbours": "9 Ru at a mean 2.66 Å"}, "guest_off_that_site_A": 0.53, "guest_to_neighbours_A": {"Ru": [2.81, 2.81, 2.81, 2.81, 2.81, 2.81, 3.0, 3.01, 3.01]}, "largest_move_of_the_host_A": 0.06, "guest_Bader_charge_e": 1.51, "change_in_work_function_eV": -0.16, "segregation_energy_eV": -1.69}, "change_in_work_of_separation_eV_per_guest": {"r²SCAN": 2.0, "PBEsol": 1.53, "RPBE": 1.59}, "at_this_coverage": {"r²SCAN": {"J_m2": 0.39, "percent_of_the_clean_work": 9.0}}, "agreement": "The methods agree on the sign. In r²SCAN, PBEsol and RPBE it raises the work of this parting, which may not be the easiest. They span 0.47 eV, or 24% of the largest."}, "with_the_guest_on_the_face_of_the_other_material": "No value is given. That parting may be the easier one.", "notes_on_the_results": {"doubts": ["So its faces are metastable, and the value of a guest that disturbs them is unsure by up to about 3.3 eV."]}}, "structure": {"about": "The lowest form at the interface, relaxed in r²SCAN, in Å, from the guest outwards. The interface is normal to z.", "cell": [[9.465, 2.342, 0.0], [-6.761, 7.026, 0.0], [0.334, -0.033, 25.426]], "atoms": "Mg 0.00 0.00 0.00; O -0.06 1.93 0.00; O 1.94 0.24 0.25; O -2.02 -0.28 0.20; O -0.30 -1.44 1.48; Si -1.88 -1.69 0.99; Ru -1.08 2.07 -1.88; Ru -2.44 -0.25 -1.83; Ru 1.52 2.10 -1.80; Si 2.88 -0.82 1.02; Ru 2.76 -0.18 -1.73; Si 0.61 -1.51 2.85; Si -0.55 3.13 0.99; Ru -1.17 -2.66 -1.87; O 2.14 -1.40 2.33; Ru 1.52 -2.73 -1.60; O -1.61 2.46 2.00; O -2.11 -2.89 -0.06; O 3.03 -1.92 -0.22; O 0.19 -0.30 3.83; Ru -1.11 0.49 -3.85; O 0.65 -4.04 0.05; O 1.62 1.78 3.32; O -2.73 -2.02 2.31; Ru 1.53 0.51 -3.83; Ru 0.26 -1.79 -3.79; O 0.66 3.75 1.85; O 4.28 -0.15 1.47; O -4.51 0.90 -0.05; O 0.32 -2.90 3.56; O -3.09 0.78 3.40; Ru -3.86 1.99 -1.79; Si -2.96 2.29 2.84; Si 1.87 3.29 2.81; Si 0.83 1.02 4.52; Ru 0.23 2.86 -3.85; Ru -2.49 -1.81 -3.84; Ru 2.90 -1.82 -3.72; O -4.21 2.66 1.89; Ru -2.52 2.89 -3.80; Ru 4.39 -2.69 -1.64; Ru -5.12 -0.23 -1.75; Ru -3.85 0.51 -3.84; O -0.30 1.96 5.21; Ru 2.93 2.83 -3.80; Ru 4.26 0.49 -3.76; Si -5.29 1.90 0.96; Ru -1.14 -4.19 -3.86; Si -3.79 -0.12 4.55; Si 5.25 -0.11 2.77; Ru 0.21 -0.27 -5.94; Ru 5.71 -0.22 -1.77; O 1.84 0.62 5.70; O -2.95 3.30 4.10; Si -0.31 -3.76 4.78; O -2.65 -0.66 5.56; O 4.84 1.01 3.86; O 5.67 -2.72 0.02; O 3.30 -1.48 5.27; Ru -1.15 2.08 -5.96; O -1.59 -3.04 5.42; O 5.21 -1.58 3.42; Ru -2.49 -0.26 -5.96; Ru 1.58 2.08 -5.95; Ru -1.12 -2.60 -5.95; O -6.24 1.02 1.95; Ru 2.91 -0.26 -5.94; Ru 1.57 -2.60 -5.92; Si 4.48 -2.36 4.64; Si -1.95 -1.83 6.43; Si 2.79 -0.47 6.40; Ru 5.59 -1.83 -3.81; Ru -5.21 2.87 -3.80; Si -0.37 3.10 6.37; O 0.87 -3.95 5.86; Ru -6.59 2.10 -1.81; O -0.56 -1.34 7.07; O -4.88 0.74 5.35; Ru -3.84 2.08 -5.95; Ru 6.94 -2.58 -1.83; Ru 4.25 -2.60 -5.94; O 1.09 3.49 6.91; O 2.00 -1.30 7.53; Ru -5.20 -0.28 -5.94; O 4.01 0.34 7.04; Ru 5.61 -0.26 -5.94; Ru -1.14 0.51 -8.08; O -1.19 2.64 7.69; Ru 1.57 0.51 -8.08; Ru 0.22 -1.83 -8.08; O -3.65 2.23 7.11; Si 0.55 -1.36 8.25; O 5.61 -2.66 5.75; Si -5.09 1.83 6.52; O -2.95 -2.29 7.62; Ru 0.21 2.85 -8.07; Ru -2.49 -1.83 -8.07; Ru 2.91 -1.83 -8.06; O -7.55 1.87 4.12; Ru -2.50 2.86 -8.08; Ru -3.85 0.52 -8.09; Ru 2.92 2.86 -8.08; Si -2.63 2.39 8.34; Ru -6.54 2.07 -5.94; Si 2.02 3.35 8.24; Ru 4.27 0.51 -8.08; Ru -1.14 -4.17 -8.07; O 0.27 -0.08 9.18; O 1.91 1.95 9.03; Ru 6.96 -2.60 -5.95; O 0.51 -2.66 9.24; Si 5.05 0.37 8.26; O -2.35 1.17 9.41; O -5.95 1.26 7.73; Ru 5.61 -1.83 -8.08; Ru -5.20 2.86 -8.08; O -4.45 -0.58 9.08; Ru 0.22 -0.28 -10.21; Ru -1.13 2.07 -10.23; Ru -2.50 -0.28 -10.21; O 4.71 -0.80 9.38; Ru 1.56 2.07 -10.22; O 3.56 -3.48 9.36; Ru -1.14 -2.61 -10.22; Ru 2.91 -0.28 -10.22; Ru 1.57 -2.61 -10.23; Ru 0.54 -0.28 11.08; Ru 0.21 4.40 -10.22; Ru -3.86 2.07 -10.23; Ru -0.85 1.99 11.06; Ru -2.16 -0.29 11.07; Ru 1.92 1.99 11.01; Ru -0.76 -2.64 11.02; Ru 4.26 -2.61 -10.22; Ru 1.82 -2.65 10.94; Ru -5.21 -0.27 -10.22; Ru 3.32 -0.32 11.03; Ru 5.63 -0.26 -10.21; Ru -3.49 2.00 11.03; Ru 0.56 4.36 11.03; Ru -4.82 -0.34 11.01; Ru 4.62 -2.66 11.00; Ru -6.55 2.07 -10.23; O -7.78 2.18 9.34; Ru -1.14 0.49 -12.33; Ru 1.57 0.50 -12.35; Ru 0.22 -1.85 -12.36; Ru 5.91 -0.37 11.09; Ru 0.21 2.83 -12.37; Ru -2.48 -1.85 -12.35; Ru 2.92 -1.85 -12.37; Ru -6.31 2.03 11.02; Ru -2.50 2.86 -12.37; Ru -3.86 0.50 -12.35; Ru 2.92 2.84 -12.37; Ru 4.27 0.52 -12.33; Ru -1.16 -4.18 -12.34; Ru 5.62 -1.85 -12.32; Ru -5.20 2.86 -12.39"}, "notes_on_the_results": {"doubts": ["A form at the interface that relaxed about 1.2 eV lower isn't counted, since in it the host slid or rebuilt."]}, "run_times": ["relaxations with the learned potential PET-MAD, which propose the guest's sites, 3 runs (96 to 159 atoms): 184 to 1,054 s each on 16 vCPUs (AMD EPYC).", "r²SCAN relaxation, 5 runs (96 to 159 atoms): 108 to 1,065 s each on 8 vCPUs (AMD EPYC, Intel Xeon).", "r²SCAN single point, with a search for lower electronic states, in the DFT code, 9 runs (96 to 159 atoms): 428 to 2,559 s each on 16 vCPUs (AMD EPYC, Intel Xeon).", "PBEsol stresses of the perfect crystal, for its lattice, in the DFT code (2 atoms): 13 s on 16 vCPUs (AMD EPYC).", "PBEsol single point, with a search for lower electronic states, in the DFT code, 2 runs (96 atoms): 361 to 392 s each on 8 vCPUs (AMD EPYC).", "RPBE stresses of the perfect crystal, for its lattice, in the DFT code (2 atoms): 13 s on 16 vCPUs (AMD EPYC).", "RPBE single point, with a search for lower electronic states, in the DFT code, 2 runs (96 atoms): 391 to 859 s each on 8 vCPUs (AMD EPYC, Intel Xeon).", "r²SCAN relaxation, 15 runs (159 to 160 atoms): 329 to 1,293 s each on 16 vCPUs (AMD EPYC, AMD EPYC 9755, Intel Xeon, Intel Xeon 6975P-C).", "r²SCAN single point, with a search for lower electronic states, in the DFT code, 2 runs (159 atoms): 54 to 86 s each on one H200.", "r²SCAN relaxation, 6 runs (159 to 160 atoms): 19 to 33 s each on one H100.", "r²SCAN single point, with a search for lower electronic states, in the DFT code, 2 runs (159 to 160 atoms): 54 to 92 s each on one H100.", "PBEsol single point, with a search for lower electronic states, in the DFT code, 2 runs (159 atoms): 29 to 37 s each on one H100.", "PBEsol single point, with a search for lower electronic states, in the DFT code, 2 runs (159 atoms): 25 to 33 s each on one H200.", "RPBE single point, with a search for lower electronic states, in the DFT code, 3 runs (159 atoms): 29 to 49 s each on one H100.", "r²SCAN relaxation (159 atoms): 20 s on one H200.", "RPBE single point, with a search for lower electronic states, in the DFT code (159 atoms): 42 s on one H200."]}